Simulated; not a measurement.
{"property": "XPS core-level shifts at a defect", "host": "monoclinic HfO₂", "formula": "HfO2", "space_group": "P2_1/c", "defect": "Al on a site of Hf next to Ti on a site of Hf", "symbol": "Al_Hf–Ti_Hf(-1)", "charge": -1, "series": ["Core-level shifts of Al in monoclinic HfO₂", "Core-level shifts of Ti in monoclinic HfO₂", "Core-level shifts of the host's atoms around a guest on a site of Hf next to Ti on a site of Hf in monoclinic HfO₂"], "method": "Every value is calculated by DFT, and not measured, in the plane-wave PAW program VASP 6.6.1. The cell has 144 sites, on a lattice from r²SCAN in our DFT code, with one mean-value k-point, a cutoff of 410 eV and the PAW files Al_GW, Hf_sv_GW, O and Ti_sv. The start is the lowest state of this charge in an earlier search of many sites, shapes and spins, in r²SCAN and HSE06. Its relaxation is in the meta-GGA r²SCAN, as a closed shell. That state's bonds, charges and core levels are used to choose at most three atoms, within 5.5 Å of the defect. On that structure, r²SCAN, the screened hybrid HSE06 and the GGA PBEsol give each one's binding energy as the difference of two total energies (ΔSCF), without and with a whole core hole. Its electron leaves the cell, the valence electrons relax, and the atoms and the other core electrons are held. The hole has no spin, and there is no spin–orbit coupling. Such an energy holds a constant of the PAW file, so only its shift is given, from a reference in the same supercell. Our own code aligns each cell with the perfect one by its far atoms' core levels, and takes out the potential of a charged defect's images, as Kumagai and Oba's point charges (Phys. Rev. B 89, 195205) in the crystal's calculated static permittivity. Bader charges are from critic2, with the smooth valence density summed in the whole density's basins, so they can differ from all-electron ones. The warm-ups start from neutral atoms' density, which in a charged cell draws a harmless warning from VASP's mixer (BRMIX).", "definitions": "A positive shift is to a higher binding energy. It's that between two peaks of one sample, with one Fermi level, in the limit of few defects. A defect that moves the Fermi level also moves all the peaks together, which isn't counted. A charged defect's own potential is counted, with no screening by free carriers or by a nearby defect of the other sign. The initial-state part is from the Kohn–Sham core level in the ground state, and the screening part is the rest, which is negative where the electrons screen the hole better than at the reference. The final state is the one that an SCF with a closed shell reached, and there are no satellites, widths or intensities. Few atoms lie beside a dilute defect, so a shift doesn't show that its peak could be seen. A small v is a vacancy.", "lab_check": "This method missed its lab check, whose mark was a mean miss of 25%. On 36 shifts of a host's atom with one or two known bonds changed, r²SCAN's mean miss was 0.63 eV, or 56% of the measured shifts' mean size (59% in HSE06 and 52% in PBEsol). Of the 34 that were measured at 0.3 eV or more, it gave 33 the right sign and 1 almost no shift, but it gave the smaller shift of Si–H in silicon the wrong sign. All are lines of O, C, Si, Ge or As, so no metal's line was checked, and none was measured at a lone defect in a bulk crystal. They are of the same bond at a surface, at an interface or in a film, where its strain, screening and charge differ. Our shift was too large in 13 of the 14 where our defect was charged (mostly O–H), and too small in 15 of the 22 where it was neutral. On 6 shifts between two forms of a guest, mostly in heavily doped or implanted samples, r²SCAN's mean miss was 2.55 eV (89%), with every sign right. Most of that miss is from two shifts in SiO₂ between forms of opposite charge, which it made about 2.5 times too large.", "known_error": "In our tests in r²SCAN, a cell about twice as large moved 35 shifts at 16 charged defects by a mean 0.02 eV (1.5% of their mean size) and at most 0.08, and 12 shifts at 6 neutral ones by a mean 0.04 eV (6%) and at most 0.15, at a deep defect in silicon. A cutoff of 600 eV with harder PAW files for the light elements moved 20 shifts by a mean 0.01 eV (0.7%). Like atoms' core levels in the perfect cells differ by up to 0.04 eV, and mostly by under 0.01, so a shift of under 0.1 eV means little. Searching 61 defects again, with three times the random moves, found a lower state at 7 of their 183 stable charges (4%).", "notes": ["In our tests on a few gas molecules, the frozen core of this PAW file for Al put two Al 2p shifts a mean 0.15 eV (12%) off all-electron ΔSCF's in PySCF."], "lines": [{"line": "Al 2p", "atom": "Al1", "which": "the defect's own Al", "neighbours_in_r²SCAN": "6 O at 1.85 to 2.12 Å", "Bader_charge_in_r²SCAN_e": 2.52, "against": "the line of Al_Hf(-1) in the same crystal", "shift_eV": {"r²SCAN": 0.01, "HSE06": 0.01, "PBEsol": 0.0}, "agreement_between_methods": "The three methods agree that it's within 0.1 eV of zero. They span 0.01 eV.", "parts_in_r²SCAN_eV": {"initial_state": 0.03, "screening": -0.02}, "alignment_and_images_included_in_r²SCAN_eV": -0.02, "reference_sites_in_r²SCAN": [{"neighbours": "6 O at 1.85 to 2.12 Å", "Bader_charge_e": 2.52}]}, {"line": "Ti 2p", "atom": "Ti2", "which": "the defect's own Ti", "neighbours_in_r²SCAN": "7 O at 1.89 to 2.32 Å", "Bader_charge_in_r²SCAN_e": 2.31, "against": "the line of Ti_Hf(0) in the same crystal", "shift_eV": {"r²SCAN": -0.29, "HSE06": -0.31, "PBEsol": -0.28}, "agreement_between_methods": "The three methods agree on the sign. They span 0.03 eV, or 10% of their mean size.", "parts_in_r²SCAN_eV": {"initial_state": -0.33, "screening": 0.04}, "alignment_and_images_included_in_r²SCAN_eV": -0.25, "reference_sites_in_r²SCAN": [{"neighbours": "7 O at 1.89 to 2.31 Å", "Bader_charge_e": 2.32}]}, {"line": "O 1s", "atom": "O3", "which": "the O whose bonds the defect changes most, or one of several such, which is on or near a site of its own, 1.8 Å from the nearest part of the defect", "neighbours_in_r²SCAN": "1 Al at 1.85 Å, 1 Ti at 2.01 Å and 1 Hf at 2.04 Å", "Bader_charge_in_r²SCAN_e": -1.33, "against": "the line of O on the same kind of site in the perfect crystal", "shift_eV": {"r²SCAN": -0.3, "HSE06": -0.29, "PBEsol": -0.3}, "shift_from_the_mean_line_of_all_its_sites_eV": {"r²SCAN": -0.54, "HSE06": -0.55, "PBEsol": -0.54}, "agreement_between_methods": "The three methods agree on the sign. They span 0.01 eV, or 3% of their mean size.", "parts_in_r²SCAN_eV": {"initial_state": -0.22, "screening": -0.08}, "alignment_and_images_included_in_r²SCAN_eV": -0.29, "reference_sites_in_r²SCAN": [{"share": 0.5, "neighbours": "4 Hf at 2.14 to 2.25 Å", "Bader_charge_e": -1.35, "shift_from_the_mean_eV": 0.24}, {"is_this_atom's": true, "share": 0.5, "neighbours": "3 Hf at 2.04 to 2.14 Å", "Bader_charge_e": -1.29, "shift_from_the_mean_eV": -0.24}]}], "structure_in_r²SCAN": {"shape": "One Al lies on a 7-fold site of Hf, with 6 O at 1.85 to 2.12 Å. One Ti lies on a 7-fold site of Hf, with 7 O at 1.89 to 2.32 Å. Those two atoms are 2.99 Å apart.", "largest_force_eV_per_Å": 0.04, "triplet_above_the_closed_shell_at_this_structure_and_k_point_eV": 3.69, "nearest_and_most_shifted_atoms": {"columns": "atom, x, y and z (Å from the defect's middle), Bader charge (e), and initial-state shift (eV; Al 2p, Hf 4f, O 1s and Ti 2p) from its own site in the perfect crystal, or for one of the defect's own atoms from its reference", "rows": ["Al1 -1.114 -0.203 -0.978 +2.52 +0.03", "Ti2 1.114 0.203 0.978 +2.31 -0.33", "O3 0.426 0.804 -0.818 -1.33 -0.22", "O4 0.066 1.596 1.711 -1.23 +0.18", "O5 -0.426 -0.872 0.724 -1.29 -0.08", "O6 -0.204 -1.653 -1.870 -1.41 -0.42", "O7 -2.666 -1.298 -0.295 -1.44 -0.38", "O8 2.704 1.235 0.060 -1.33 -0.15", "O9 -1.885 1.025 -2.508 -1.42 -0.47", "O10 -2.272 1.256 0.031 -1.39 -0.32", "O11 1.820 -1.254 2.359 -1.33 -0.22", "O12 2.269 -1.383 -0.212 -1.33 -0.31", "O13 2.350 1.226 2.651 -1.33 -0.29", "O14 -2.566 -1.484 -3.002 -1.31 -0.86", "Hf15 -1.654 -2.393 1.386 +2.65 -0.08", "Hf16 1.608 2.277 -1.578 +2.64 -0.19", "Hf17 -0.871 -2.377 -3.775 +2.64 -0.35", "Hf18 -3.041 0.112 -4.202 +2.64 -0.36"]}, "references": {"Al_Hf(-1)": "One Al lies on a 7-fold site of Hf, with 6 O at 1.85 to 2.12 Å.", "Ti_Hf(0)": "One Ti lies on a 7-fold site of Hf, with 7 O at 1.89 to 2.31 Å."}, "primitive_cell_Å": ["5.1136 0.0000 -0.0068", "0.0000 5.1816 0.0000", "-0.8647 0.0000 5.2237"], "supercell_matrix": [[-1, 2, -1], [1, 2, 1], [2, -1, -1]], "nearest_image_Å": 12.4}, "run_times": ["r²SCAN relaxation in VASP, with core levels and a triplet's single point, 3 runs (144 atoms): 535 to 1,382 s each on 16 vCPUs (AMD EPYC).", "r²SCAN relaxation of the perfect cell in VASP, with core levels and Bader charges (144 atoms): 341 s on 16 vCPUs (AMD EPYC).", "r²SCAN single point in VASP, and its Bader charges in critic2, 4 runs (144 atoms): 180 to 400 s each on 16 vCPUs (AMD EPYC, Intel Xeon).", "r²SCAN single points without a core hole and with each, in VASP, from a semilocal warm-up, 4 runs (144 atoms): 285 to 1,340 s each on 16 vCPUs (AMD EPYC, Intel Xeon).", "HSE06 single point without a core hole, in VASP, from a semilocal warm-up, 4 runs (144 atoms): 1,096 to 2,427 s each on 16 vCPUs (AMD EPYC, Intel Xeon).", "HSE06 single point with a core hole, in VASP, from a semilocal warm-up, 7 runs (144 atoms): 1,254 to 13,930 s each on 16 vCPUs (AMD EPYC, Intel Xeon).", "PBEsol single points without a core hole and with each, in VASP, from a semilocal warm-up, 4 runs (144 atoms): 393 to 947 s each on 16 vCPUs (AMD EPYC).", "PBEsol single point without a core hole, in VASP, from a semilocal warm-up (144 atoms): 222 s on 16 vCPUs (AMD EPYC)."]}